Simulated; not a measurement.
{"formula": "MnPt3O8", "space_group": "R-3m", "property": "infrared spectrum", "method": {"name": "r²SCAN+rVV10, from the harmonic vibrations at Γ and the Born charges, with those charges from Berry phases, and with the electronic permittivity in HSE06", "program": "dft", "known_error": "In our tests of r²SCAN on 200 measured infrared and Raman lines of 41 crystals, half of the frequencies were within 1.6% and nine in ten within 7%, soft ones worst, but no intensity was compared with a measurement; none of those tests was on a magnet."}, "notes": ["In our tests HSE06's electronic permittivity was 5% below the measured one in MnO, and 7 to 25% below PBEsol+U's in four oxides.", "By symmetry, the optical modes are 3A1g + 4Eg, seen in Raman spectra alone; 5A2u + 7Eu, seen in infrared spectra alone; and 2A1u + A2g, seen in neither.", "Only a few kinds of bond are examined in naming a mode's motion, so it may also stretch others.", "The magnetic order has less symmetry than the atoms, and the modes are averaged over its domains, so any splitting that it causes is left out.", "The lines are at their harmonic, transverse frequencies. Stability away from Γ wasn't calculated. Intensities are areas, averaged over directions and for a mole of the formula as it's written. A relative one has the largest as 100, and is null where symmetry forbids the line. Brackets give the direction of the field that is absorbed. Only the main shares of the kinetic energy are given.", "The values leave out spin–orbit coupling.", "The remaining notes are on the crystal's structure and ground state.", "A non-collinear magnetic order, of which none was calculated, may be lower.", "Without a U, the gap in r²SCAN+rVV10 of a compound with moments on an open d shell can be several times too narrow.", "r²SCAN+rVV10 can choose the wrong magnetic order, or give one to a crystal that really has none."], "structure": {"cell": {"a": 6.107, "c": 12.782}, "sites": [["Mn", "3a", 0, 0, 0], ["Pt", "9e", 0.5, 0, 0], ["O", "6c", 0, 0, 0.2579], ["O", "18h", 0.16, 0.84, 0.0729]], "relaxed_in": "r²SCAN+rVV10", "starting_structure": "a calculated one from the Alexandria database"}, "values": {"infrared_active_lines": 12, "strongest_line_cm-1": 493, "its_intensity_km_per_mol": 5094, "total_intensity_km_per_mol": 7792, "highest_polar_longitudinal_frequency_cm-1": 667, "lines": [{"frequency_cm-1": 138, "symmetry": "Eu (⊥ c)", "relative_intensity": 0, "raman_active": false, "kinetic_energy": "Pt 91%"}, {"frequency_cm-1": 180, "symmetry": "A1u", "relative_intensity": null, "raman_active": false, "kinetic_energy": "Pt 93%"}, {"frequency_cm-1": 196, "symmetry": "A2u (∥ c)", "relative_intensity": 0, "raman_active": false, "kinetic_energy": "Mn 69%, O 19%"}, {"frequency_cm-1": 219, "symmetry": "Eu (⊥ c)", "relative_intensity": 0, "raman_active": false, "kinetic_energy": "Pt 79%, Mn 15%"}, {"frequency_cm-1": 292, "symmetry": "A2u (∥ c)", "relative_intensity": 0, "raman_active": false, "kinetic_energy": "Pt 93%"}, {"frequency_cm-1": 342, "symmetry": "Eu (⊥ c)", "relative_intensity": 4, "raman_active": false, "kinetic_energy": "Mn 64%, Pt 26%"}, {"frequency_cm-1": 411, "symmetry": "Eg", "relative_intensity": null, "raman_active": true, "kinetic_energy": "O 100%"}, {"frequency_cm-1": 461, "symmetry": "A1g", "relative_intensity": null, "raman_active": true, "kinetic_energy": "O 100%", "motion": "stretches Pt–O"}, {"frequency_cm-1": 464, "symmetry": "A2u (∥ c)", "relative_intensity": 0, "raman_active": false, "kinetic_energy": "O 81%, Mn 16%", "motion": "stretches Mn–O"}, {"frequency_cm-1": 493, "symmetry": "Eu (⊥ c)", "relative_intensity": 100, "raman_active": false, "kinetic_energy": "O 86%", "motion": "stretches Mn–O"}, {"frequency_cm-1": 517, "symmetry": "Eg", "relative_intensity": null, "raman_active": true, "kinetic_energy": "O 100%", "motion": "stretches Pt–O"}, {"frequency_cm-1": 526, "symmetry": "Eu (⊥ c)", "relative_intensity": 5, "raman_active": false, "kinetic_energy": "O 92%", "motion": "stretches Pt–O"}, {"frequency_cm-1": 531, "symmetry": "A1g", "relative_intensity": null, "raman_active": true, "kinetic_energy": "O 100%"}, {"frequency_cm-1": 534, "symmetry": "A1u", "relative_intensity": null, "raman_active": false, "kinetic_energy": "O 93%", "motion": "stretches Pt–O"}, {"frequency_cm-1": 540, "symmetry": "A2g", "relative_intensity": null, "raman_active": false, "kinetic_energy": "O 100%", "motion": "stretches Pt–O"}, {"frequency_cm-1": 568, "symmetry": "Eg", "relative_intensity": null, "raman_active": true, "kinetic_energy": "O 100%", "motion": "stretches Pt–O"}, {"frequency_cm-1": 568, "symmetry": "A2u (∥ c)", "relative_intensity": 4, "raman_active": false, "kinetic_energy": "O 84%", "motion": "stretches Pt–O"}, {"frequency_cm-1": 573, "symmetry": "A1g", "relative_intensity": null, "raman_active": true, "kinetic_energy": "O 100%", "motion": "stretches Mn–O and Pt–O"}, {"frequency_cm-1": 575, "symmetry": "Eu (⊥ c)", "relative_intensity": 9, "raman_active": false, "kinetic_energy": "O 88%", "motion": "stretches Pt–O"}, {"frequency_cm-1": 583, "symmetry": "Eu (⊥ c)", "relative_intensity": 30, "raman_active": false, "kinetic_energy": "O 92%", "motion": "stretches Pt–O"}, {"frequency_cm-1": 609, "symmetry": "Eg", "relative_intensity": null, "raman_active": true, "kinetic_energy": "O 100%", "motion": "stretches Pt–O"}, {"frequency_cm-1": 621, "symmetry": "A2u (∥ c)", "relative_intensity": 0, "raman_active": false, "kinetic_energy": "O 95%", "motion": "stretches Pt–O"}]}, "ground_state": {"method": "r²SCAN+rVV10", "program": "dft", "energy_above_hull_meV_per_atom": 108, "magnetic_order": "antiferromagnetic"}, "notes_on_the_results": {"notes": ["The Born charges, as means over directions and each element's atoms, are 4.40 for Mn, 3.33 for Pt and −1.80 for O. A line's dipole needn't follow from the mean Born charges, since their principal values run from 1.41 to 5.90 for Mn, from 1.01 to 4.76 for Pt and from −2.69 to −0.50 for O."]}, "run_times": {"this_property": ["r²SCAN+rVV10 finite-difference Γ-point phonons with their ground state (24 atoms, 60 k-points, spin-polarised): 6.4 min on 16 vCPUs (AMD EPYC).", "r²SCAN+rVV10 single point with Berry-phase polarisation, 22 runs (24 atoms, 6×6×6 k-mesh, spin-polarised): 20 s to 3.5 min each on 16 vCPUs, summing to 32 min.", "HSE06 single point (24 atoms, 24 k-points, spin-polarised): 26 s on 16 vCPUs (AMD EPYC).", "HSE06 DFPT permittivity and Born charges with their ground state (24 atoms, 24 k-points, further k-points of its own for the field's response, spin-polarised): 14 min on 32 vCPUs (AMD EPYC).", "Together these used 18 vCPU-hours."]}}